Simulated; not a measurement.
{"formula": "Ba3InSe4Br", "space_group": "I4/mcm", "property": "point defect", "of": {"defect": "Se vacancy"}, "method": {"name": "DD-RSH-CAM supercell at one k-point, with the atoms held where r²SCAN+rVV10 left them after a search in PBEsol, and corrected for its size", "program": "VASP 6.6.1, with our DFT code for the band gap and the permittivities, and pydefect 0.10.1 for the correction", "known_error": "Seven anion vacancies' levels were 0.2 eV from measured ones on average."}, "notes": ["Charges from +2 to 0 were calculated, in a supercell of 54 atoms whose images lie 9.7 Å apart. There, at one mean-value k-point, away from Γ, VASP relaxed eight defect structures with PBEsol, and then, with r²SCAN+rVV10, the best at each charge that the defect held. A relaxation stops, often at its first step in the second functional, once it is predicted to gain under 4 meV more in the first or 8 meV in the second, and that gain is counted. One that runs out of steps may have up to 50 meV left. The size correction (after Kumagai and Oba) uses a static permittivity of 16 to 20 by axis.", "Only the nearest neighbours are listed, so longer bonds may be left out.", "The remaining notes are on the crystal's structure and ground state.", "The gap in r²SCAN+rVV10 is typically 20 to 30% too narrow, by our tests."], "caution": "Some of these results are doubtful; see the notes after them.", "values": {"host_band_gap_eV": 3.72, "stable_charges": null, "transition_levels": [{"charges": "+2/0", "above_valence_band_eV": 1.78, "below_conduction_band_eV": 1.95}]}, "structure": {"cell": {"a": 8.663, "c": 14.992}, "sites": [["Ba", "4a", 0, 0, 0.25], ["Ba", "8h", 0.1506, 0.6506, 0], ["In", "4b", 0, 0.5, 0.25], ["Se", "16l", 0.1614, 0.6614, 0.3578], ["Br", "4c", 0, 0, 0]], "relaxed_in": "r²SCAN+rVV10", "starting_structure": "a calculated one from the Open Quantum Materials Database"}, "ground_state": {"method": "r²SCAN+rVV10", "program": "our DFT code", "energy_above_hull_meV_per_atom": 0, "magnetic_order": "none"}, "notes_on_the_results": {"notes": ["VASP then ran DD-RSH-CAM on three of the defect's structures and on the perfect cell, with the atoms held. Those are the states that were stable in r²SCAN or might become so, and the hybrid hasn't tested any other charge. The valence-band top is the perfect cell's highest level, moved by r²SCAN's step from its k-point to the true top, and the gap of 3.7 eV is DD-RSH-CAM's by our DFT code. DD-RSH-CAM's share of exact exchange falls from 100% at short range to 19% at long range, which is the inverse of the crystal's electronic permittivity, and is half way between at 0.4 Å.", "The study in r²SCAN has these doubts. A separate search, for the crystal's doping limits, found this defect lower, with a formation energy at the valence-band top of 7.15 eV at a charge of −2. So which charges are stable isn't settled, nor is any level or energy that this undercuts. With the Fermi level at the valence-band top, Br on Se's site and a distant vacancy of Br together cost 0.6 eV less, so there this vacancy may turn into such a pair. The hybrid ran only on its structures, so a level beside a charge of −2 isn't settled here either.", "As the Fermi level rises through the gap, the defect's charge seems to go from +2 to 0. (+2/0) lies 1.78 eV above the valence-band top and 1.95 eV below the conduction-band bottom. It takes more than one electron at once (negative U), and there the charge +1 lies 0.17 eV higher. No negative state was found to be stable in the gap.", "Counting from the valence-band top, the study from r²SCAN+rVV10's energies, in HSE06's gap of 3.1 eV, has (+2/0) at 1.22 eV. That puts (+2/0) 1.93 eV below HSE06's conduction-band bottom.", "At a charge of +2, one In atom nearby moves 1.4 Å away from the site, and then has 4 Se at 2.48 to 2.85 Å. At a charge of 0, its nearest In (at first 2.55 Å away) moves about 0.75 Å inwards.", "No run was made at a negative charge, since the search stops where PBEsol shows no level of the defect's own for more electrons, so such a state isn't ruled out."]}, "run_times": {"this_property": ["Our DFT code, r²SCAN DFPT permittivity and Born charges with their ground state (18 atoms, 32 k-points, further k-points of its own for the field's response): 26 s on 16 vCPUs (AMD EPYC).", "Our DFT code, RPA@r²SCAN dielectric matrix at one q-point with its ground state (18 atoms, 1 k-point, 2,347 empty bands, 100 eV screening cutoff): 78 s on 16 vCPUs (Intel Xeon).", "Our DFT code, DD-RSH-CAM single point (18 atoms, 16 k-points): 91 s on 16 vCPUs (Intel Xeon).", "Our DFT code, DD-RSH-CAM's screened stand-in single point with band energies (18 atoms, 16 k-points, bands at 2 k-points): 3.4 min on 16 vCPUs (Intel Xeon).", "Our DFT code, r²SCAN single point, 2 runs (18 atoms): 13 s (16 k-points) and 21 s (75 k-points) on 4 vCPUs (AMD EPYC).", "Our DFT code, r²SCAN single point with band energies (18 atoms, 16 k-points, bands at 37 k-points): 15 s on 16 vCPUs (AMD EPYC).", "Our DFT code, r²SCAN single point with band energies, 2 runs (18 atoms, 16 k-points): 19 s (bands at 6 k-points) and 26 s (bands at 13 k-points) on 4 vCPUs (AMD EPYC).", "Our DFT code, HSE06 single point with band energies (18 atoms, 16 k-points, bands at 2 k-points): 2.0 min on 16 vCPUs (Intel Xeon).", "Our DFT code, r²SCAN single point with band energies (18 atoms, 32 k-points, bands at 4 k-points): 9 s on 4 vCPUs (AMD EPYC).", "Our DFT code, r²SCAN DFPT Γ-point phonons, permittivity and Born charges with their ground state (18 atoms, 32 k-points, further k-points of its own for the field's response): 92 s on 16 vCPUs (Intel Xeon).", "pydefect, finite-size charge corrections, 8 runs: 2 to 3 s each on 4 vCPUs, summing to 21 s.", "Its runs, timed or not, include those on the perfect crystal, and the semilocal search for the defect's structures."]}}